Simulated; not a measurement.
{"material": "amorphous Al₁O₀.₆N₀.₆ on Si₃Ge", "family": "amorphous insulators on silicon, germanium and other cubic channels", "design": {"channel": "Si3Ge", "host": "Al", "guest": "Al", "share": 0.5, "nitrogen": 0.5}, "what": "one periodic stack of amorphous Al₁O₀.₆N₀.₆ and Si₃Ge(001), with two interfaces", "formula": "Al71Ge24N49O49Si64", "method": "A stack is periodic, with two abrupt interfaces on Si₃Ge(001), and has no native oxide, interlayer, hydrogen or fixed charge. The insulator has just enough extra anions to take the electrons of the faces' cut bonds. The channel is an unstrained, ordered cell of eight atoms, and not a random alloy. The insulator was melted and quenched between the faces by the learned potential PET-MAD, with every mass set to 25 u, under restraints that keep the channel whole, its back bonds free of anions, the anions apart and the film unpolarised. Then r²SCAN relaxed it for up to about eight steps at one k-point, with the channel's inner planes held, and lined up the two sides by the potentials at their atoms. The insulator's edges are medians over 6 cells of the glass alone, which PET-MAD quenched and r²SCAN relaxed. They are from PBE0 with 1/ε∞ of exact exchange, in one snapshot of PET-MAD's zero-point and 300 K vibrations. The channel's edges are HSE06's at r²SCAN's lattice, with the valence edge raised as spin–orbit coupling raises r²SCAN's. The code is our DFT code, but for the channel's lattice and spin–orbit shift and the glass's ε∞, which are VASP's.", "check_against_measurements": {"summary": "This method failed its check, against internal photoemission from one group on 12 channels and photoemission from seven groups on silicon. Between channels, a change in the insulator's conduction edge over the channel's valence edge was 0.68 eV off (root mean square), where 0.5 was allowed and predicting no change gives 0.70. A change of insulator was 0.69 eV off for electrons, against 0.64, and 0.87 for holes, against 0.92. Without silica, both were about twice as far off as predicting no change. Against internal photoemission, the conduction edges of insulators other than silica lay 0.5 eV too low on silicon, on average, and 0.5 eV too high on germanium. Barriers for holes were 0.7 eV too high on average, and Al₂O₃'s and HfO₂'s on silicon 0.9 to 2.3 eV too high. Nine of the alloy channels weren't compared, SiGe among them. The channel's gap, which the barrier for electrons subtracts, is unchecked, as are the density, the permittivity and the bonds.", "properties": {}}, "caveats": ["The potential feels no long-range field, and it sets where the ions near the interface end up, and so the interface's dipole. Melting eight pairs again in r²SCAN moved their mean barriers by up to 0.7 eV, and the standard errors leave that out.", "A stack has a gap if r²SCAN gives it over 0.3 eV at its one k-point. The others are averaged in, and the mean is unsound if they are the majority.", "By our own rule, a cell is partly crystallised if its cations' strongest Bragg peak is over half a perfect crystal's. Glassy ones have 0.15 to 0.4 of it, and some lie between.", "The hybrid's gaps of these glasses can miss those of real films by about 2 eV either way. Silica's is 9.9 eV against a measured 8.9 (Afanas'ev and Stesmans, 2000)."], "against_photoemission": "This very pair wasn't compared. In the check's Al₂O₃ on Si, the insulator's conduction edge over the channel's valence edge is 1.37 eV below the median of 4 series of measurements (whose values span 0.6 eV), and the barrier for holes is 1.87 eV above the median of 6 series of measurements (whose values span 1.0 eV). In the check's AlN on Si, the insulator's conduction edge over the channel's valence edge is 1.70 eV below one group's measured value, and the barrier for holes is 0.53 eV below what follows from that group's gap of the insulator. Nitrogen moves the valence edge, and this design may miss by another amount.", "this_stack": {"electron_barrier_ev": null, "hole_barrier_ev": null, "r2scan_gap_at_one_k_point_ev": 0.263}, "mean_of_all_stacks": {"electron_barrier_ev": null, "hole_barrier_ev": null, "percent_with_a_gap": 60.0}, "partly_crystallised": false, "strongest_bragg_peak_of_the_cations": 0.169, "mean_atom_of_the_channel_faces": {"bonds_to_insulator_anions": 1.938, "bonds_to_insulator_cations": 0.375, "bonds_along_the_face": 0.0, "share_with_under_four_bonds": 0.125}, "largest_force_left_ev_angstrom": 0.108, "quench_ps": 13.8, "structure_from_learned_potential": {"lattice_angstrom": [[10.99, 0.0, 0.0], [0.0, 10.99, 0.0], [0.0, 0.0, 33.382]], "sites_fractional": [["Si", 0.9706, 0.005, 0.4164], ["Si", 0.2691, 0.271, 0.4103], ["Si", 0.9216, 0.4603, 0.4285], ["Si", 0.2615, 0.7603, 0.4035], ["Si", 0.5438, 0.0352, 0.4122], ["Si", 0.7377, 0.235, 0.3999], ["Si", 0.4776, 0.4741, 0.4172], ["Si", 0.7696, 0.7899, 0.4166], ["Ge", 0.1082, 0.3822, 0.3764], ["Si", 0.3855, 0.1293, 0.3725], ["Ge", 0.1124, 0.8836, 0.3743], ["Si", 0.3823, 0.6183, 0.3718], ["Ge", 0.6156, 0.382, 0.3694], ["Si", 0.8764, 0.1192, 0.3644], ["Ge", 0.6292, 0.8792, 0.3708], ["Si", 0.8744, 0.6262, 0.3787], ["Si", 0.0041, 0.2521, 0.3291], ["Ge", 0.254, 0.0035, 0.3313], ["Si", 0.9966, 0.7454, 0.332], ["Ge", 0.2462, 0.4957, 0.331], ["Si", 0.4982, 0.2506, 0.3282], ["Ge", 0.749, 0.9965, 0.3258], ["Si", 0.5018, 0.7506, 0.3306], ["Ge", 0.7528, 0.5089, 0.3309], ["Si", 0.1236, 0.1264, 0.2881], ["Si", 0.3764, 0.3736, 0.2881], ["Si", 0.1236, 0.6264, 0.2881], ["Si", 0.3764, 0.8736, 0.2881], ["Si", 0.6236, 0.1264, 0.2881], ["Si", 0.8764, 0.3736, 0.2881], ["Si", 0.6236, 0.6264, 0.2881], ["Si", 0.8764, 0.8736, 0.2881], ["Si", 0.9986, 0.0014, 0.2478], ["Si", 0.2514, 0.2486, 0.2478], ["Si", 0.9986, 0.5014, 0.2478], ["Si", 0.2514, 0.7486, 0.2478], ["Si", 0.4986, 0.0014, 0.2478], ["Si", 0.7514, 0.2486, 0.2478], ["Si", 0.4986, 0.5014, 0.2478], ["Si", 0.7514, 0.7486, 0.2478], ["Ge", 0.1236, 0.3736, 0.2067], ["Si", 0.3764, 0.1264, 0.2067], ["Ge", 0.1236, 0.8736, 0.2067], ["Si", 0.3764, 0.6264, 0.2067], ["Ge", 0.6236, 0.3736, 0.2067], ["Si", 0.8764, 0.1264, 0.2067], ["Ge", 0.6236, 0.8736, 0.2067], ["Si", 0.8764, 0.6264, 0.2067], ["Si", 0.9986, 0.2486, 0.1646], ["Ge", 0.2514, 0.0014, 0.1646], ["Si", 0.9986, 0.7486, 0.1646], ["Ge", 0.2514, 0.5014, 0.1646], ["Si", 0.4986, 0.2486, 0.1646], ["Ge", 0.7514, 0.0014, 0.1646], ["Si", 0.4986, 0.7486, 0.1646], ["Ge", 0.7514, 0.5014, 0.1646], ["Si", 0.1236, 0.1264, 0.1235], ["Si", 0.3764, 0.3736, 0.1235], ["Si", 0.1236, 0.6264, 0.1235], ["Si", 0.3764, 0.8736, 0.1235], ["Si", 0.6236, 0.1264, 0.1235], ["Si", 0.8764, 0.3736, 0.1235], ["Si", 0.6236, 0.6264, 0.1235], ["Si", 0.8764, 0.8736, 0.1235], ["Si", 0.0023, 0.9963, 0.0824], ["Si", 0.253, 0.2481, 0.084], ["Si", 0.9974, 0.5047, 0.08], ["Si", 0.2588, 0.7445, 0.0824], ["Si", 0.4969, 0.0006, 0.0818], ["Si", 0.759, 0.2459, 0.0815], ["Si", 0.5059, 0.4969, 0.0858], ["Si", 0.752, 0.752, 0.0793], ["Ge", 0.124, 0.3637, 0.0419], ["Si", 0.3815, 0.1378, 0.0417], ["Ge", 0.1431, 0.8825, 0.0421], ["Si", 0.3921, 0.6155, 0.0435], ["Ge", 0.6363, 0.3861, 0.0438], ["Si", 0.8791, 0.1141, 0.0391], ["Ge", 0.6089, 0.8665, 0.0378], ["Si", 0.8925, 0.6449, 0.0351], ["Si", 0.0258, 0.2217, 0.9988], ["Ge", 0.2649, 0.011, 0.9944], ["Si", 0.0622, 0.7419, 0.9944], ["Ge", 0.2617, 0.4913, 0.0015], ["Si", 0.522, 0.2565, 0.0022], ["Ge", 0.7162, 0.0162, 0.9972], ["Si", 0.5016, 0.7174, 0.9921], ["Ge", 0.744, 0.5288, 0.997], ["O", 0.2755, 0.6847, 0.8897], ["Al", 0.1977, 0.733, 0.6756], ["Al", 0.8291, 0.0684, 0.7305], ["O", 0.4807, 0.5132, 0.8035], ["Al", 0.4794, 0.2622, 0.5599], ["Al", 0.1332, 0.9294, 0.6355], ["N", 0.9724, 0.4482, 0.5437], ["O", 0.6816, 0.8146, 0.5407], ["O", 0.1821, 0.9113, 0.8687], ["Al", 0.3422, 0.3032, 0.4822], ["O", 0.2413, 0.202, 0.4569], ["O", 0.1783, 0.9624, 0.5854], ["N", 0.0482, 0.791, 0.6533], ["N", 0.5224, 0.5531, 0.8983], ["Al", 0.0804, 0.1504, 0.9274], ["Al", 0.679, 0.5887, 0.9189], ["N", 0.5929, 0.2064, 0.5973], ["O", 0.3623, 0.0588, 0.8313], ["N", 0.8209, 0.2589, 0.5047], ["Al", 0.0696, 0.7566, 0.7591], ["Al", 0.6035, 0.9597, 0.9077], ["Al", 0.4016, 0.5471, 0.7018], ["Al", 0.9419, 0.4095, 0.6691], ["Al", 0.6915, 0.8144, 0.8531], ["N", 0.5325, 0.8228, 0.883], ["O", 0.4733, 0.8114, 0.512], ["O", 0.0333, 0.0639, 0.6295], ["O", 0.086, 0.3449, 0.7759], ["O", 0.8136, 0.7713, 0.8173], ["Al", 0.0921, 0.5069, 0.8054], ["O", 0.1029, 0.1685, 0.5387], ["Al", 0.6069, 0.2286, 0.7792], ["N", 0.3959, 0.7352, 0.9568], ["Al", 0.8986, 0.6671, 0.8501], ["Al", 0.5385, 0.7375, 0.7105], ["Al", 0.5835, 0.9449, 0.7585], ["N", 0.7993, 0.4604, 0.6923], ["Al", 0.0857, 0.4183, 0.5085], ["N", 0.884, 0.2885, 0.6262], ["O", 0.6862, 0.5103, 0.5255], ["Al", 0.4269, 0.423, 0.9227], ["O", 0.3769, 0.3366, 0.6473], ["O", 0.551, 0.8478, 0.6685], ["N", 0.6898, 0.0765, 0.7608], ["N", 0.4186, 0.9735, 0.7467], ["Al", 0.4487, 0.8853, 0.8387], ["N", 0.1037, 0.3808, 0.6866], ["Al", 0.5785, 0.1302, 0.4816], ["Al", 0.6817, 0.5036, 0.7335], ["Al", 0.361, 0.1126, 0.7761], ["O", 0.16, 0.6211, 0.9912], ["O", 0.3132, 0.8007, 0.4453], ["O", 0.6283, 0.6443, 0.9726], ["O", 0.4286, 0.081, 0.6646], ["N", 0.6978, 0.354, 0.7584], ["O", 0.6314, 0.2707, 0.6702], ["O", 0.7443, 0.5857, 0.7724], ["Al", 0.4383, 0.7027, 0.9039], ["O", 0.5374, 0.6686, 0.5886], ["Al", 0.1834, 0.3022, 0.7309], ["Al", 0.4297, 0.9281, 0.6416], ["O", 0.6854, 0.4731, 0.6152], ["O", 0.0241, 0.7506, 0.869], ["O", 0.8693, 0.2752, 0.8213], ["Al", 0.8257, 0.0429, 0.9096], ["Al", 0.8126, 0.8698, 0.567], ["Al", 0.6028, 0.0406, 0.5788], ["N", 0.9373, 0.5224, 0.8241], ["N", 0.5736, 0.5766, 0.696], ["N", 0.2762, 0.894, 0.6661], ["N", 0.1628, 0.8891, 0.754], ["Al", 0.9374, 0.6879, 0.624], ["Al", 0.1543, 0.0916, 0.4887], ["O", 0.969, 0.5257, 0.6295], ["N", 0.6222, 0.1852, 0.8318], ["N", 0.5103, 0.0946, 0.9038], ["Al", 0.2135, 0.2679, 0.5623], ["N", 0.3917, 0.6946, 0.7378], ["O", 0.8745, 0.8942, 0.4269], ["N", 0.3366, 0.7795, 0.8156], ["O", 0.5569, 0.5123, 0.4606], ["Al", 0.1884, 0.7573, 0.848], ["Al", 0.0527, 0.8768, 0.9037], ["O", 0.2976, 0.4965, 0.9477], ["N", 0.6467, 0.1474, 0.4296], ["O", 0.235, 0.3698, 0.5179], ["N", 0.2711, 0.5766, 0.664], ["Al", 0.6827, 0.0339, 0.8223], ["O", 0.7095, 0.9436, 0.6064], ["Al", 0.1766, 0.5193, 0.7075], ["Al", 0.7114, 0.3086, 0.623], ["Al", 0.7121, 0.8749, 0.6545], ["Al", 0.6193, 0.8791, 0.4941], ["Al", 0.6008, 0.196, 0.9348], ["O", 0.1356, 0.126, 0.9811], ["N", 0.7435, 0.9691, 0.8681], ["Al", 0.9037, 0.1266, 0.6537], ["N", 0.5886, 0.8985, 0.8102], ["O", 0.1206, 0.1144, 0.8128], ["N", 0.3436, 0.1799, 0.5715], ["Al", 0.5383, 0.4629, 0.8515], ["O", 0.4944, 0.4282, 0.5555], ["N", 0.4966, 0.3198, 0.9569], ["O", 0.1172, 0.659, 0.7198], ["Al", 0.7797, 0.7401, 0.7679], ["N", 0.8358, 0.9737, 0.6823], ["Al", 0.3205, 0.0259, 0.7031], ["Al", 0.4865, 0.2224, 0.646], ["N", 0.4954, 0.2664, 0.5013], ["N", 0.0952, 0.7842, 0.9473], ["Al", 0.3706, 0.3992, 0.783], ["Al", 0.3667, 0.6292, 0.7935], ["N", 0.4402, 0.2525, 0.7812], ["Al", 0.4732, 0.1796, 0.8595], ["N", 0.8998, 0.0062, 0.5527], ["N", 0.5066, 0.9847, 0.4592], ["Al", 0.9308, 0.2357, 0.4644], ["N", 0.3635, 0.3809, 0.4335], ["Al", 0.3218, 0.8382, 0.762], ["Al", 0.7129, 0.571, 0.6602], ["N", 0.2292, 0.1383, 0.7355], ["Al", 0.5988, 0.5342, 0.5759], ["Al", 0.2372, 0.4109, 0.6442], ["Al", 0.5588, 0.4193, 0.5054], ["Al", 0.8456, 0.3331, 0.9369], ["Al", 0.9996, 0.2193, 0.7982], ["Al", 0.8048, 0.1108, 0.5269], ["N", 0.7957, 0.7224, 0.6582], ["N", 0.6501, 0.0472, 0.5235], ["N", 0.6905, 0.7612, 0.4591], ["O", 0.9617, 0.0959, 0.7612], ["N", 0.6322, 0.1564, 0.9886], ["Al", 0.3171, 0.0159, 0.5606], ["O", 0.1975, 0.1709, 0.8933], ["O", 0.1148, 0.6756, 0.8017], ["O", 0.8618, 0.2023, 0.7004], ["Al", 0.7024, 0.6056, 0.4744], ["N", 0.9871, 0.0255, 0.9109], ["O", 0.0296, 0.3764, 0.4614], ["O", 0.7594, 0.6785, 0.8824], ["Al", 0.7437, 0.2674, 0.8561], ["O", 0.8561, 0.314, 0.4222], ["O", 0.9012, 0.7471, 0.5788], ["N", 0.9881, 0.2756, 0.9533], ["O", 0.4447, 0.3414, 0.8719], ["N", 0.7267, 0.9635, 0.9466], ["Al", 0.0432, 0.0498, 0.5727], ["N", 0.7605, 0.2217, 0.9083], ["O", 0.6589, 0.8085, 0.738], ["O", 0.9157, 0.7811, 0.7408], ["Al", 0.742, 0.3056, 0.7076], ["Al", 0.8363, 0.4251, 0.5137], ["O", 0.15, 0.3624, 0.6003], ["N", 0.7786, 0.4796, 0.9461], ["Al", 0.9131, 0.8194, 0.6879], ["Al", 0.3742, 0.9, 0.4813], ["N", 0.0132, 0.0918, 0.4564], ["O", 0.258, 0.5004, 0.8077], ["N", 0.2689, 0.9921, 0.508], ["Al", 0.2068, 0.0649, 0.856], ["N", 0.8379, 0.5173, 0.4663], ["Al", 0.1144, 0.0406, 0.763], ["Al", 0.8014, 0.4447, 0.8033], ["N", 0.3041, 0.4345, 0.7327], ["Al", 0.2358, 0.6828, 0.9431], ["Al", 0.9872, 0.4009, 0.5945], ["O", 0.6941, 0.423, 0.8444], ["Al", 0.5281, 0.8003, 0.5619], ["N", 0.4599, 0.9403, 0.5866]]}, "structure_after_r2scan": {"lattice_angstrom": [[10.99, 0.0, 0.0], [0.0, 10.99, 0.0], [0.0, 0.0, 33.382]], "sites_fractional": [["Si", 0.9615, 0.0057, 0.4159], ["Si", 0.261, 0.2717, 0.4101], ["Si", 0.9109, 0.4606, 0.4283], ["Si", 0.2559, 0.7657, 0.4023], ["Si", 0.5359, 0.0349, 0.4122], ["Si", 0.7284, 0.2356, 0.3999], ["Si", 0.4659, 0.4761, 0.4172], ["Si", 0.7626, 0.7907, 0.4173], ["Ge", 0.1013, 0.3813, 0.3765], ["Si", 0.3801, 0.131, 0.373], ["Ge", 0.1055, 0.8875, 0.3737], ["Si", 0.3768, 0.6207, 0.3715], ["Ge", 0.6077, 0.3841, 0.3703], ["Si", 0.8683, 0.1215, 0.3644], ["Ge", 0.6238, 0.8796, 0.3712], ["Si", 0.8649, 0.6262, 0.3799], ["Si", 0.0009, 0.25, 0.3288], ["Ge", 0.253, 0.0031, 0.3309], ["Si", 0.9932, 0.7431, 0.3322], ["Ge", 0.2437, 0.4932, 0.3307], ["Si", 0.4958, 0.2493, 0.3282], ["Ge", 0.7464, 0.9945, 0.3256], ["Si", 0.5002, 0.7497, 0.3301], ["Ge", 0.7497, 0.5067, 0.331], ["Si", 0.1236, 0.1264, 0.2881], ["Si", 0.3764, 0.3736, 0.2881], ["Si", 0.1236, 0.6264, 0.2881], ["Si", 0.3764, 0.8736, 0.2881], ["Si", 0.6236, 0.1264, 0.2881], ["Si", 0.8764, 0.3736, 0.2881], ["Si", 0.6236, 0.6264, 0.2881], ["Si", 0.8764, 0.8736, 0.2881], ["Si", 0.9986, 0.0014, 0.2478], ["Si", 0.2514, 0.2486, 0.2478], ["Si", 0.9986, 0.5014, 0.2478], ["Si", 0.2514, 0.7486, 0.2478], ["Si", 0.4986, 0.0014, 0.2478], ["Si", 0.7514, 0.2486, 0.2478], ["Si", 0.4986, 0.5014, 0.2478], ["Si", 0.7514, 0.7486, 0.2478], ["Ge", 0.1236, 0.3736, 0.2067], ["Si", 0.3764, 0.1264, 0.2067], ["Ge", 0.1236, 0.8736, 0.2067], ["Si", 0.3764, 0.6264, 0.2067], ["Ge", 0.6236, 0.3736, 0.2067], ["Si", 0.8764, 0.1264, 0.2067], ["Ge", 0.6236, 0.8736, 0.2067], ["Si", 0.8764, 0.6264, 0.2067], ["Si", 0.9986, 0.2486, 0.1646], ["Ge", 0.2514, 0.0014, 0.1646], ["Si", 0.9986, 0.7486, 0.1646], ["Ge", 0.2514, 0.5014, 0.1646], ["Si", 0.4986, 0.2486, 0.1646], ["Ge", 0.7514, 0.0014, 0.1646], ["Si", 0.4986, 0.7486, 0.1646], ["Ge", 0.7514, 0.5014, 0.1646], ["Si", 0.1236, 0.1264, 0.1235], ["Si", 0.3764, 0.3736, 0.1235], ["Si", 0.1236, 0.6264, 0.1235], ["Si", 0.3764, 0.8736, 0.1235], ["Si", 0.6236, 0.1264, 0.1235], ["Si", 0.8764, 0.3736, 0.1235], ["Si", 0.6236, 0.6264, 0.1235], ["Si", 0.8764, 0.8736, 0.1235], ["Si", 0.997, 0.0024, 0.0831], ["Si", 0.247, 0.2513, 0.0837], ["Si", 0.9955, 0.5054, 0.0804], ["Si", 0.2591, 0.7438, 0.0833], ["Si", 0.4975, 0.9987, 0.0823], ["Si", 0.7571, 0.2473, 0.082], ["Si", 0.5034, 0.4991, 0.0864], ["Si", 0.7489, 0.7537, 0.0796], ["Ge", 0.1169, 0.3655, 0.0411], ["Si", 0.3904, 0.1461, 0.0432], ["Ge", 0.1266, 0.8688, 0.0441], ["Si", 0.3879, 0.6147, 0.0437], ["Ge", 0.6341, 0.389, 0.0451], ["Si", 0.8714, 0.1136, 0.0387], ["Ge", 0.6057, 0.8659, 0.0372], ["Si", 0.8853, 0.6428, 0.0354], ["Si", 0.0141, 0.224, 0.9999], ["Ge", 0.2362, 0.0317, 0.012], ["Si", 0.0497, 0.7363, 0.9942], ["Ge", 0.2558, 0.4922, 0.0023], ["Si", 0.5259, 0.2648, 0.0022], ["Ge", 0.7101, 0.017, 0.9973], ["Si", 0.4943, 0.7168, 0.9932], ["Ge", 0.737, 0.5288, 0.9975], ["O", 0.2645, 0.6845, 0.8911], ["Al", 0.1827, 0.73, 0.6762], ["Al", 0.8141, 0.0659, 0.7309], ["O", 0.4651, 0.5116, 0.8042], ["Al", 0.4651, 0.2608, 0.5597], ["Al", 0.1184, 0.9261, 0.6357], ["N", 0.9578, 0.4474, 0.5439], ["O", 0.6664, 0.8148, 0.5418], ["O", 0.1689, 0.9093, 0.8691], ["Al", 0.33, 0.3034, 0.4824], ["O", 0.2306, 0.202, 0.4566], ["O", 0.164, 0.9598, 0.5856], ["N", 0.0335, 0.7879, 0.6538], ["N", 0.511, 0.5517, 0.8989], ["Al", 0.0681, 0.1485, 0.9274], ["Al", 0.6678, 0.5855, 0.9195], ["N", 0.5778, 0.2049, 0.5976], ["O", 0.3484, 0.0567, 0.8322], ["N", 0.8098, 0.2571, 0.5045], ["Al", 0.0546, 0.7533, 0.7601], ["Al", 0.5923, 0.9575, 0.9084], ["Al", 0.3851, 0.5453, 0.7028], ["Al", 0.926, 0.4059, 0.6696], ["Al", 0.6786, 0.8121, 0.8537], ["N", 0.521, 0.8212, 0.8834], ["O", 0.46, 0.8113, 0.512], ["O", 0.018, 0.0605, 0.6299], ["O", 0.0714, 0.3421, 0.7763], ["O", 0.8005, 0.7688, 0.8178], ["Al", 0.078, 0.5041, 0.8065], ["O", 0.0897, 0.1661, 0.539], ["Al", 0.5913, 0.2265, 0.78], ["N", 0.3876, 0.7368, 0.958], ["Al", 0.8854, 0.6649, 0.8508], ["Al", 0.5234, 0.7345, 0.7112], ["Al", 0.5685, 0.943, 0.7589], ["N", 0.7826, 0.4567, 0.6926], ["Al", 0.0733, 0.4211, 0.509], ["N", 0.8682, 0.2859, 0.6263], ["O", 0.6723, 0.5094, 0.5262], ["Al", 0.4175, 0.4217, 0.9233], ["O", 0.3605, 0.3326, 0.6478], ["O", 0.5363, 0.845, 0.6689], ["N", 0.6741, 0.0751, 0.761], ["N", 0.4032, 0.9716, 0.7473], ["Al", 0.4361, 0.8822, 0.8393], ["N", 0.0881, 0.3776, 0.6871], ["Al", 0.568, 0.1297, 0.4815], ["Al", 0.6665, 0.5006, 0.734], ["Al", 0.3462, 0.1101, 0.7769], ["O", 0.1532, 0.622, 0.9917], ["O", 0.3028, 0.7994, 0.4453], ["O", 0.619, 0.6424, 0.9735], ["O", 0.4144, 0.0779, 0.6649], ["N", 0.6828, 0.3516, 0.7589], ["O", 0.6156, 0.2677, 0.6705], ["O", 0.7302, 0.583, 0.7725], ["Al", 0.4282, 0.7014, 0.9049], ["O", 0.519, 0.6664, 0.5883], ["Al", 0.1686, 0.2994, 0.7314], ["Al", 0.4151, 0.9254, 0.6418], ["O", 0.6687, 0.4714, 0.6157], ["O", 0.0115, 0.7472, 0.8702], ["O", 0.8545, 0.2731, 0.8212], ["Al", 0.8139, 0.0414, 0.9093], ["Al", 0.7981, 0.869, 0.5676], ["Al", 0.5888, 0.0392, 0.5791], ["N", 0.923, 0.5202, 0.8244], ["N", 0.5581, 0.5737, 0.6965], ["N", 0.2614, 0.891, 0.6664], ["N", 0.1478, 0.8862, 0.7549], ["Al", 0.9218, 0.6851, 0.6246], ["Al", 0.1433, 0.0906, 0.4882], ["O", 0.9525, 0.5226, 0.63], ["N", 0.6071, 0.1818, 0.8326], ["N", 0.4972, 0.0916, 0.9057], ["Al", 0.1991, 0.2665, 0.5624], ["N", 0.3774, 0.6924, 0.7388], ["O", 0.8681, 0.8941, 0.4275], ["N", 0.323, 0.7775, 0.8163], ["O", 0.5441, 0.5139, 0.4612], ["Al", 0.1761, 0.755, 0.8492], ["Al", 0.0404, 0.8747, 0.9042], ["O", 0.289, 0.4929, 0.9488], ["N", 0.6401, 0.1458, 0.4301], ["O", 0.2216, 0.3695, 0.5184], ["N", 0.2548, 0.5732, 0.665], ["Al", 0.6692, 0.0314, 0.8226], ["O", 0.6955, 0.9437, 0.6074], ["Al", 0.1603, 0.516, 0.7083], ["Al", 0.6956, 0.3071, 0.6234], ["Al", 0.6975, 0.8724, 0.6551], ["Al", 0.6067, 0.8777, 0.4941], ["Al", 0.592, 0.1929, 0.9352], ["O", 0.1273, 0.1243, 0.9838], ["N", 0.731, 0.9672, 0.8682], ["Al", 0.8873, 0.1232, 0.6535], ["N", 0.5749, 0.8965, 0.8105], ["O", 0.1054, 0.1124, 0.8136], ["N", 0.3297, 0.1782, 0.5711], ["Al", 0.5248, 0.4614, 0.852], ["O", 0.4802, 0.4266, 0.5555], ["N", 0.4931, 0.3214, 0.957], ["O", 0.1026, 0.6568, 0.7205], ["Al", 0.7645, 0.7377, 0.7686], ["N", 0.8211, 0.9706, 0.6828], ["Al", 0.3061, 0.0235, 0.7034], ["Al", 0.4712, 0.22, 0.6462], ["N", 0.4839, 0.2654, 0.5016], ["N", 0.0877, 0.7884, 0.9488], ["Al", 0.355, 0.3968, 0.7838], ["Al", 0.351, 0.6268, 0.7941], ["N", 0.4245, 0.2503, 0.7817], ["Al", 0.4602, 0.1766, 0.8613], ["N", 0.8859, 0.0044, 0.5531], ["N", 0.4968, 0.9842, 0.4593], ["Al", 0.9211, 0.2356, 0.4642], ["N", 0.3534, 0.3817, 0.4339], ["Al", 0.307, 0.8363, 0.7628], ["Al", 0.6973, 0.5681, 0.6607], ["N", 0.2148, 0.1352, 0.7358], ["Al", 0.5833, 0.5328, 0.576], ["Al", 0.2218, 0.4082, 0.6448], ["Al", 0.5461, 0.4187, 0.5056], ["Al", 0.834, 0.3291, 0.9377], ["Al", 0.9846, 0.2169, 0.7982], ["Al", 0.7921, 0.11, 0.5272], ["N", 0.7808, 0.7198, 0.6587], ["N", 0.637, 0.047, 0.5241], ["N", 0.6829, 0.7622, 0.4601], ["O", 0.9475, 0.094, 0.7613], ["N", 0.6311, 0.1608, 0.9889], ["Al", 0.3028, 0.0142, 0.5605], ["O", 0.1872, 0.1684, 0.8943], ["O", 0.102, 0.6734, 0.8028], ["O", 0.8453, 0.1992, 0.7002], ["Al", 0.6898, 0.6049, 0.4738], ["N", 0.9756, 0.0238, 0.9112], ["O", 0.0173, 0.3795, 0.4622], ["O", 0.7472, 0.6763, 0.8831], ["Al", 0.7296, 0.2649, 0.8563], ["O", 0.8479, 0.3132, 0.4221], ["O", 0.8865, 0.7463, 0.5796], ["N", 0.9787, 0.2727, 0.9538], ["O", 0.4322, 0.3395, 0.8728], ["N", 0.7163, 0.9622, 0.9467], ["Al", 0.0297, 0.0478, 0.5727], ["N", 0.7501, 0.2189, 0.9083], ["O", 0.6436, 0.8057, 0.7387], ["O", 0.9008, 0.7776, 0.7414], ["Al", 0.7255, 0.3021, 0.7082], ["Al", 0.8228, 0.4235, 0.5132], ["O", 0.135, 0.3603, 0.6007], ["N", 0.7688, 0.4772, 0.9466], ["Al", 0.8984, 0.8163, 0.6885], ["Al", 0.363, 0.9005, 0.4809], ["N", 0.0025, 0.0915, 0.4566], ["O", 0.2432, 0.4967, 0.8092], ["N", 0.2561, 0.99, 0.508], ["Al", 0.1927, 0.0627, 0.8566], ["N", 0.8225, 0.5138, 0.4659], ["Al", 0.1, 0.0379, 0.7637], ["Al", 0.7877, 0.4421, 0.8037], ["N", 0.2886, 0.4318, 0.7335], ["Al", 0.2275, 0.687, 0.9444], ["Al", 0.9718, 0.3984, 0.5946], ["O", 0.6798, 0.4204, 0.8447], ["Al", 0.5129, 0.7988, 0.5618], ["N", 0.4454, 0.9391, 0.5869]]}, "definitions": "The barrier for holes is the channel's valence edge less the insulator's, and that for electrons is the insulator's conduction edge less the channel's. By our own rule, the glass's valence edge passes over one filled level for every 20 anions, which in oxides usually puts it 0.2 to 0.7 eV under the highest, and with nitrogen can put it further. Its conduction edge passes over up to as many empty levels that are spread over fewer than ten atoms.", "notes_on_the_results": {"why_null": "On silicon, melts by this potential put the conduction edges of Al₂O₃, AlN and ZrO₂ 0.9 to 1.7 eV below those from internal photoemission. Si₃Ge wasn't compared, but its faces are mostly silicon, so its barriers are left null too where the cations are mostly Al or mostly Zr."}, "run_times": ["r²SCAN and HSE06 on the channel's crystal in our DFT code (8 atoms): 120 s on 16 vCPUs (Intel Xeon).", "melt, quench and vibrations of the glass with PET-MAD, 6 runs (132 atoms): 2,852 to 2,933 s each on 4 vCPUs (AMD EPYC).", "r²SCAN relaxation of the glass in our DFT code, 6 runs (132 atoms): 133 to 817 s each on 16 vCPUs (AMD EPYC, Intel Xeon).", "levels of the glass in our DFT code, once with HSE06 and twice with dielectric-dependent PBE0, 6 runs (132 atoms): 118 to 254 s each on 16 vCPUs (AMD EPYC, Intel Xeon).", "melt and quench of the insulator on the channel with PET-MAD, 10 runs (257 atoms): 1,150 to 2,511 s each on 16 vCPUs (AMD EPYC).", "r²SCAN relaxation of the stack in our DFT code, 10 runs (257 atoms): 114 to 395 s each on 16 vCPUs (AMD EPYC, Intel Xeon)."]}